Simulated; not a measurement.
{"formula": "C16H22F4I2N2", "space_group": "P-1", "property": "effective masses", "method": {"name": "r²SCAN+rVV10 without spin–orbit coupling or phonons, as the bare bands' conductivity masses, averaged over each edge's carriers at 300 K", "program": "The DFT code and BoltzTraP2 26.3.1"}, "notes": ["A carrier's mass is the harmonic mean over directions.", "The distance to the next band is the least at one k-point, among the states within 0.1 eV of the edge.", "Spin–orbit coupling on its heavy atoms can change the masses markedly.", "Values are capped at 50 mₑ. A heavier mass is only rough, and the interpolation's noise can make it far too light.", "Coordinates of k are in the reciprocal axes of the conventional cell.", "The remaining notes are on the crystal's structure and ground state.", "In a crystal of molecules, the gap in r²SCAN+rVV10 was typically 35 to 45% narrower than by G₀W₀ in our tests."], "caution": "Some of these results are doubtful; see the notes after them.", "structure": {"cell": {"a": 5.17, "b": 5.942, "c": 15.034, "alpha": 99.5, "beta": 96.06, "gamma": 100.29}, "sites": [["C", "2i", 0.0222, 0.0026, 0.354], ["C", "2i", 0.1307, 0.2072, 0.4325], ["C", "2i", 0.2363, 0.96, 0.295], ["C", "2i", 0.2485, 0.4223, 0.3958], ["C", "2i", 0.3173, 0.5816, 0.9426], ["C", "2i", 0.4037, 0.694, 0.0318], ["C", "2i", 0.4179, 0.3863, 0.912], ["C", "2i", 0.4538, 0.3683, 0.3342], ["H", "2i", 0.0244, 0.7558, 0.5263], ["H", "2i", 0.0526, 0.1556, 0.6209], ["H", "2i", 0.0899, 0.4795, 0.3566], ["H", "2i", 0.1444, 0.959, 0.6882], ["H", "2i", 0.1595, 0.8186, 0.237], ["H", "2i", 0.2854, 0.1605, 0.4779], ["H", "2i", 0.3404, 0.5669, 0.4515], ["H", "2i", 0.3989, 0.9086, 0.3359], ["H", "2i", 0.3756, 0.6709, 0.6246], ["H", "2i", 0.4698, 0.1401, 0.2178], ["H", "2i", 0.4718, 0.4823, 0.6961], ["N", "2i", 0.3353, 0.1711, 0.2607], ["I", "2i", 0.0426, 0.7021, 0.8561], ["F", "2i", 0.3108, 0.8816, 0.0667], ["F", "2i", 0.3505, 0.2732, 0.8252]], "relaxed_in": "r²SCAN+rVV10", "starting_structure": "a measured one from the Crystallography Open Database"}, "values": {"electron_mass_mₑ": 2.4, "electron_masses_by_direction_mₑ": {"along [1−10]": 1.1, "at 8° from [110]": 3.4, "normal to the ab plane": "over 50"}, "electron_density_of_states_mass_mₑ": 3.0, "effective_density_of_conduction_states_at_300_K_per_cm3": 1.3e+20, "conduction_bottom_at": "Γ", "distance_to_the_next_conduction_band_eV": 0.11, "hole_mass_mₑ": 4.5, "hole_masses_by_direction_mₑ": {"along a": 1.7, "at 12° from b": 17, "at 3° from the normal to the ab plane": "over 50"}, "hole_density_of_states_mass_mₑ": 6.2, "effective_density_of_valence_states_at_300_K_per_cm3": 3.9e+20, "valence_top_at": "zone-boundary point k = (0.5, 0, −0.5)", "distance_to_the_next_valence_band_eV": 0.15}, "ground_state": {"method": "r²SCAN+rVV10", "program": "dft", "energy_above_hull_meV_per_atom": 241, "magnetic_order": "none"}, "notes_on_the_results": {"notes": ["Electrons, whose edge lies at Γ: 1.07 mₑ along [1−10], 3.40 at 8° from [110] and 120 normal to the ab plane, with a harmonic mean of 2.42. Their density-of-states mass, with all bands and valleys, is 2.97 mₑ. At the edge's own wavevector, the next band lies 0.42 eV higher. Among the states within 0.1 eV of the edge, that vertical distance falls to about 0.11 eV.", "Holes, whose edge lies at the zone-boundary point k = (0.5, 0, −0.5): 1.66 mₑ along a, 17.4 at 12° from b and 140 at 3° from the normal to the ab plane, with a harmonic mean of 4.50. Their density-of-states mass, with all bands and valleys, is 6.23 mₑ. At the edge's own wavevector, the next band lies 0.24 eV lower. Among the states within 0.1 eV of the edge, that vertical distance falls to about 0.15 eV.", "HSE06 puts the conduction bottom at zone-boundary point k = (0, 0, 0.5), so the electrons' masses may differ from these.", "The remaining notes are on the crystal's structure and ground state.", "Its volume ends 6% smaller than in the measured structure from which it began. The calculation leaves out thermal and zero-point expansion."], "on_the_method": {"known_error": "We have no test on crystals of molecules or on bands as narrow as its holes', whose masses depend strongly on the functional, and whose real carriers often hop as small polarons."}}, "run_times": {"this_property": ["r²SCAN+rVV10 single point with band energies, 5 runs (46 atoms, 24 k-points): from 19 s (bands at 71 k-points) to 88 s (bands at 305 k-points) on 16 vCPUs, summing to 4.4 min.", "BoltzTraP2, band interpolation and Boltzmann transport (46 atoms, 6 bands, 534 irreducible k-points): 6 s on 4 vCPUs (Intel Xeon).", "Together these used 71 vCPU-minutes."]}}